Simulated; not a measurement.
{"formula": "Cs2NiFe(CN)6", "space_group": "Fm-3m", "property": "magnetic ground state among collinear orders", "method": {"name": "r²SCAN", "program": "dft", "known_error": "On insulators without a U in our tests, it told rightly whether a magnet has a net moment or is an antiferromagnet in 124 of 135, missed measured ordered moments by 0.4 μB on average, and gave an order to 9 of 22 that really have none. Its competing phases and elements may have used one too. Put on one zero, their energies agreed within 0.13 meV per atom in nine of ten, but about one magnetic run in fifty ended in another state."}, "notes": ["The moments are spins alone, and a site's is that within a sphere whose radius is about 0.4 of its atom's shortest bond."], "caution": "Some of these results are doubtful; see the notes after them.", "structure": {"cell": {"a": 10.213}, "sites": [["Cs", "8c", 0.25, 0.25, 0.25], ["Ni", "4a", 0, 0, 0], ["Fe", "4b", 0.5, 0.5, 0.5], ["C", "24e", 0.3157, 0, 0], ["N", "24e", 0.2013, 0, 0]], "relaxed_in": "r²SCAN", "starting_structure": "a calculated one from the Materials Project"}, "values": {"magnetic_order": "ferromagnetic", "kind_of_order_is_decided_in_this_method": false, "net_moment_μB_per_formula_unit": 2.0, "magnetisation_T": 0.088, "site_moments_μB": {"Ni": 1.69, "N": 0.03}, "list_of_orders": [{"order": "spins opposed in half of the Ni–Ni pairs at 7.22 Å", "energy_meV_per_magnetic_atom": -0.1}, {"order": "parallel spins", "energy_meV_per_magnetic_atom": 0}, {"order": "spins opposed in 2/3 of the Ni–Ni pairs at 7.22 Å", "energy_meV_per_magnetic_atom": 0.4}, {"order": "no moments", "energy_meV_per_magnetic_atom": 1998}]}, "ground_state": {"method": "r²SCAN", "program": "dft", "energy_above_hull_meV_per_atom": 12}, "notes_on_the_results": {"notes": ["By their coarse meshes of k-points, the list's energies can be several meV off.", "The magnetic order is undecided, since the lowest states are too close to rank with confidence. One of them has opposed spins and no net moment, and the values are for another. The spins lie 7.2 Å or more apart and hardly couple, so they would be paramagnetic at all but the lowest temperatures.", "No state is clearly lower than this one, of those found from four collinear starts. The list's distances and energies, per Ni, are from rougher runs with fewer k-points, on the structure relaxed from parallel spins. With the full k-points, and relaxed only where that promised a gain, the best other state lies 0.1 meV per Ni lower. That is so slight that parallel spins are shown by convention. The gap depends on the order: in r²SCAN and on the same k-points, another state, with opposed spins and no net moment, has a gap that is 0.09 eV wider. In the list, the state at +1998 is a metal.", "Without a U, the gap in r²SCAN of a compound with moments on an open d shell can be several times too narrow."]}}